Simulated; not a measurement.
{"formula": "CsPuAu2Sb2", "space_group": "P-3m1", "property": "band gap", "method": {"name": "HSE06, without phonons or spin–orbit coupling", "program": "dft", "known_error": "In our tests HSE06 closed several narrow gaps, of up to 0.3 eV, and an optical one of 0.75 eV. A zero can also be false where the real crystal has a lower symmetry."}, "notes": ["The remaining notes are on the crystal's structure and ground state.", "A partly filled 5f shell has several states in r²SCAN, and a calculation can end in one that is up to 0.1 eV per atom above the lowest, with another gap and another ranking of the magnetic orders. In our tests, r²SCAN's volumes for metals with moments on plutonium ran from 6% too small to 10% too large.", "The ground state's moments on plutonium are the spins alone, without the orbital moments that spin–orbit coupling brings. The real moments on plutonium, and their order, may be quite different, and in many such metals they vanish.", "DFT can miss strong correlation in the 5f bands of plutonium, so the real states at the Fermi level may be quite different.", "r²SCAN+rVV10 can give a metal moments that are too large, or that the real one lacks, and can choose the wrong order."], "caution": "Some of these results are doubtful; see the notes after them.", "structure": {"cell": {"a": 4.651, "c": 9.79}, "sites": [["Cs", "1a", 0, 0, 0], ["Pu", "1b", 0, 0, 0.5], ["Au", "2d", "1/3", "2/3", 0.3237], ["Sb", "2d", "1/3", "2/3", 0.714]], "relaxed_in": "r²SCAN+rVV10", "starting_structure": "a calculated one from the Alexandria database"}, "values": {"band_gap_eV": 0.0}, "ground_state": {"method": "r²SCAN+rVV10", "program": "dft", "energy_above_hull_meV_per_atom": 0, "band_gap_eV": 0.0, "band_gap_with_spin_orbit_eV": 0.0, "magnetic_order": "antiferromagnetic"}, "notes_on_the_results": {"notes": ["The valence and conduction bands overlap, by at least 0.29 eV.", "HSE06's state is the lower of two that were found with the d or f orbitals filled differently, by 3 meV per atom.", "The remaining notes are on the crystal's structure and ground state.", "The ground state's bands, in r²SCAN+rVV10, touch or overlap only slightly, and that functional can close a real gap.", "Spin–orbit coupling takes the ground state's density of states at the Fermi level from 0.07 to 0.51 per eV per atom. So large a change may come from a sharp peak, and is then unreliable."]}, "run_times": {"this_property": ["HSE06 single point with band energies (12 atoms, 48 k-points, bands at 5 k-points, spin-polarised): 78 min on 16 vCPUs (Intel Xeon).", "HSE06 single point with band energies (12 atoms, 48 k-points, bands at 5 k-points, spin-polarised): 14 min on 32 vCPUs (Intel Xeon).", "PBEsol+U single point, 3 runs (12 atoms, 8 k-points, spin-polarised): 46 s to 4.7 min each on 4 vCPUs (Intel Xeon), summing to 6.3 min.", "PBEsol+U search for the lowest filling of the orbitals (12 atoms, 8 k-points, spin-polarised, light settings): 12 min on 4 vCPUs (Intel Xeon).", "Together these used 30 vCPU-hours."]}}